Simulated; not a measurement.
{"material": "amorphous SiO₂/largely crystalline HfO₂ with an oxide layer of 75% Ca and 25% Sr", "family": "dipole layers between amorphous silica and largely crystalline hafnia", "design": {"dopant": "Sr", "codopant": "Ca", "share": 75}, "added_cations_1e14_per_cm2": {"Ca": 5.44, "Sr": 1.81}, "method": "Learned potentials made this structure. NEP89 quenched the two films, and PET-MAD relaxed them, and then, with every mass set to 25 u, melted the middle of the stack at 5000 K, held it at 3200 K for 4.5 ps, cooled it to 1400 K in 9 ps and then to 100 K, and relaxed it. r²SCAN at 500 eV (PAW, Γ point, dipole correction) then relaxed it for up to 12 steps, towards 0.12 eV/Å. Atoms tagged 0 stayed where the potentials put them, and those tagged 2 moved as one body. The undoped stacks' and crystalline oxides' values were calculated beforehand in the DFT code, with the same PAW files. A threshold shift is the vacuum step of a blank, which is the same stack with a layer of HfO₂, less this stack's.", "check_against_measurements": "This method missed its check: for six elements, differences between mean shifts were 0.32 V off, where 0.25 was allowed and predicting no change gives 0.44. That supports a large change's direction, and not its size. The other quantities are unchecked. No measured shift was compared for Ca. Measured with Sr alone, in other stacks: the most negative of five caps of unknown dose (Kirsch et al., Applied Physics Letters, 2008), whose shifts were 0.25 to 0.6 V in size (Sivasubramani et al., VLSI Symposium 2007).", "limits": "There is no silicon channel, gate metal or fixed charge, and the layer was put at the interface by hand. The potentials have no explicit long-range electrostatics. PET-MAD's energies favour large dipoles more than r²SCAN's do, so it probably exaggerates differences between layers. The slab's free faces can set its gap. The melt's height is fixed by an assumed volume for each oxide, which the added thickness mostly repeats.", "note": "This is one small glass. Its step scatters from glass to glass by 0.6 to 1.2 V, depending on the layer, so only the mean of many is a prediction. A state's shares are as the DFT code divides it among the atoms, and another division would give other shares.", "zero_of_the_shifts": "The blank only adds HfO₂ to HfO₂, which should shift nothing, yet its vacuum step lies 0.26 ± 0.05 V from that of the stack with no layer, for an unknown cause. So the zero of these shifts is unsure by about that much, and those from the blank were mostly more negative than the measured ones.", "threshold_shift_of_all_cells_V": {"mean": -0.994, "standard_error": 0.088, "cells": 128, "mean_from_the_stack_with_no_layer": -0.729}, "r2SCAN": {"vacuum_step_hafnia_less_silica_eV": -0.604, "slab_gap_eV": 3.78, "highest_filled_state_shares": {"O": 0.95, "Si": 0.01, "Hf": 0.03, "Ca": 0.01, "Sr": 0.0}, "lowest_empty_state_shares": {"O": 0.39, "Si": 0.0, "Hf": 0.61, "Ca": 0.0, "Sr": 0.0}, "threshold_shift_V": -0.312, "largest_force_left_eV_per_angstrom": 0.069, "dopants": {"Ca": {"effective_coordination_number": 4.28, "oxygen_bond_angstrom": 2.323, "share_of_its_oxygens_on_Si": 0.74, "share_of_its_oxygens_on_Hf": 0.26}, "Sr": {"effective_coordination_number": 5.2, "oxygen_bond_angstrom": 2.525, "share_of_its_oxygens_on_Si": 0.4, "share_of_its_oxygens_on_Hf": 0.8}}, "Si_O_Si_bridges": 41, "oxygens_on_one_Si": 14, "O_O_bonds": 0}, "structure_from_the_learned_potentials": {"cell_angstrom": [10.5, 10.5, 29.0], "elements": "O O O O O O O O O O Si O O Si O Si O Si Si Si O O Si O Si Si O O O O O O O O O Si Si Si Si O O O O Si Si Si Si O O O O O O Si O Si Si Si O Si Si O O O Si O O O O O O O O O Hf O O Hf O O O O Hf Hf O Hf Hf O O O O O O O Hf Hf Hf O O O Hf O O O O Hf O O O O O Hf Hf O O O O Hf O O O Hf Hf O O Hf Hf O O O Hf O Hf O O Hf Hf O Hf O Hf O O O O O Ca Ca Sr O O Ca Ca O Sr Ca O Ca O O", "tags": "1111110101100110011011001100011111101000000011001010110101000101010000002122121222221111211211111221122111122212122222112121221122222111112122111111111111111111", "positions_angstrom": [[1.717, 3.77, 14.268], [6.006, 5.656, 13.625], [9.202, 10.169, 10.824], [1.132, 0.421, 10.207], [9.84, 5.57, 11.276], [4.429, 7.747, 14.034], [4.453, 9.65, 6.854], [9.376, 8.639, 13.126], [8.537, 1.467, 6.406], [3.097, 7.49, 11.67], [5.847, 7.038, 14.467], [7.376, 3.233, 5.093], [0.946, 4.693, 7.095], [0.987, 2.563, 15.239], [5.698, 0.425, 10.79], [6.876, 3.673, 9.016], [5.668, 2.308, 6.618], [4.124, 0.668, 11.452], [1.579, 2.0, 10.387], [7.638, 4.477, 6.134], [7.778, 4.438, 10.101], [7.029, 2.099, 9.465], [7.037, 1.801, 5.878], [3.736, 7.984, 8.913], [3.86, 8.35, 10.507], [10.247, 10.257, 9.643], [4.227, 7.091, 6.507], [0.634, 2.072, 6.686], [2.06, 8.692, 6.988], [2.068, 8.893, 13.858], [6.312, 3.378, 12.321], [5.468, 5.546, 10.993], [8.594, 9.675, 15.39], [0.571, 2.637, 11.458], [3.82, 4.438, 12.782], [10.15, 5.696, 7.118], [3.039, 4.771, 14.218], [1.544, 3.213, 7.424], [5.978, 0.838, 9.265], [6.539, 0.26, 5.501], [0.088, 8.867, 8.82], [5.784, 6.479, 8.483], [7.687, 3.846, 7.632], [4.573, 2.698, 7.744], [2.924, 7.651, 13.346], [6.109, 6.695, 10.07], [0.469, 8.68, 7.238], [9.09, 5.178, 5.993], [9.89, 2.981, 15.237], [5.279, 3.87, 8.658], [5.499, 8.101, 10.668], [10.352, 9.984, 6.462], [3.134, 1.889, 10.933], [8.621, 8.291, 14.501], [9.738, 0.863, 8.593], [5.432, 4.674, 12.424], [5.798, 6.813, 6.876], [8.847, 5.725, 10.089], [4.536, 1.378, 8.699], [9.944, 0.983, 6.992], [3.575, 8.362, 7.324], [7.725, 6.957, 10.279], [6.461, 5.6, 6.047], [1.203, 1.098, 14.574], [6.073, 9.755, 6.717], [4.344, 0.608, 12.985], [9.519, 5.755, 8.611], [6.605, 8.215, 6.565], [3.15, 3.108, 7.083], [6.627, 10.364, 8.133], [1.504, 2.949, 9.011], [10.481, 7.232, 6.721], [4.6, 1.336, 22.09], [0.288, 8.331, 18.823], [1.098, 8.057, 23.48], [1.095, 9.311, 21.896], [7.741, 2.343, 19.452], [6.346, 5.473, 22.379], [7.074, 1.819, 16.519], [1.1, 6.586, 22.092], [6.346, 4.098, 23.85], [8.094, 9.313, 21.897], [9.847, 5.475, 22.38], [4.599, 2.806, 23.481], [2.255, 6.194, 13.761], [2.976, 1.606, 17.786], [8.173, 4.306, 19.64], [0.856, 1.654, 19.38], [8.097, 6.589, 22.089], [9.937, 0.868, 16.907], [5.932, 8.105, 19.28], [1.101, 4.06, 21.9], [5.271, 2.857, 18.59], [7.586, 4.887, 17.796], [1.196, 6.798, 19.667], [1.267, 9.972, 19.592], [6.323, 1.179, 18.35], [2.849, 1.658, 23.907], [2.847, 4.099, 23.858], [4.639, 0.071, 18.213], [7.888, 9.034, 19.721], [9.843, 1.66, 23.907], [2.849, 6.91, 23.907], [1.135, 5.437, 18.283], [8.658, 1.143, 13.416], [6.481, 6.588, 17.98], [1.592, 2.712, 16.735], [6.347, 9.35, 23.855], [8.098, 1.341, 22.081], [4.598, 6.588, 22.088], [2.981, 0.249, 20.328], [9.845, 0.224, 22.38], [4.488, 4.394, 19.651], [6.346, 6.907, 23.906], [9.847, 6.909, 23.906], [4.604, 9.312, 21.895], [4.595, 4.061, 21.898], [2.847, 0.224, 22.38], [2.705, 8.214, 19.72], [9.998, 5.381, 20.309], [1.096, 1.336, 22.096], [4.438, 9.332, 19.78], [4.599, 8.057, 23.479], [9.723, 10.388, 20.189], [2.848, 9.35, 23.848], [8.097, 2.808, 23.476], [8.63, 1.222, 15.393], [3.95, 4.864, 15.462], [8.098, 4.065, 21.894], [6.352, 1.656, 23.904], [8.097, 8.058, 23.481], [9.846, 4.101, 23.851], [6.35, 0.221, 22.379], [2.909, 3.135, 19.189], [6.28, 10.478, 20.269], [1.083, 3.786, 19.596], [9.456, 1.411, 18.701], [8.23, 7.345, 18.804], [1.097, 2.809, 23.484], [9.809, 3.473, 18.607], [2.848, 5.471, 22.384], [9.842, 9.351, 23.852], [2.693, 5.386, 20.328], [4.761, 5.583, 18.165], [3.44, 9.854, 10.756], [6.388, 5.191, 20.241], [3.337, 0.194, 14.77], [8.224, 2.469, 11.745], [9.798, 5.102, 16.58], [9.317, 7.173, 15.419], [1.964, 10.33, 17.734], [1.111, 4.709, 12.092], [0.139, 10.491, 12.797], [7.054, 8.02, 13.918], [0.318, 9.092, 16.377], [7.594, 9.047, 11.822], [6.122, 6.923, 16.048], [5.455, 3.634, 16.377], [7.94, 10.366, 18.284], [4.076, 1.774, 16.223]]}, "structure_after_r2SCAN": {"cell_angstrom": [10.5, 10.5, 29.0], "elements": "O O O O O O O O O O Si O O Si O Si O Si Si Si O O Si O Si Si O O O O O O O O O Si Si Si Si O O O O Si Si Si Si O O O O O O Si O Si Si Si O Si Si O O O Si O O O O O O O O O Hf O O Hf O O O O Hf Hf O Hf Hf O O O O O O O Hf Hf Hf O O O Hf O O O O Hf O O O O O Hf Hf O O O O Hf O O O Hf Hf O O Hf Hf O O O Hf O Hf O O Hf Hf O Hf O Hf O O O O O Ca Ca Sr O O Ca Ca O Sr Ca O Ca O O", "tags": "1111110101100110011011001100011111101000000011001010110101000101010000002122121222221111211211111221122111122212122222112121221122222111112122111111111111111111", "positions_angstrom": [[1.687, 3.631, 14.058], [5.979, 5.572, 13.616], [9.191, 10.144, 10.797], [1.128, 0.388, 10.188], [9.839, 5.512, 11.264], [4.35, 7.674, 13.912], [4.453, 9.65, 6.854], [9.304, 8.51, 12.967], [8.537, 1.467, 6.406], [3.04, 7.387, 11.564], [5.779, 6.996, 14.367], [7.376, 3.233, 5.093], [0.946, 4.693, 7.095], [0.941, 2.41, 14.995], [5.666, 0.398, 10.771], [6.876, 3.673, 9.016], [5.668, 2.308, 6.618], [4.108, 0.64, 11.457], [1.554, 1.964, 10.374], [7.638, 4.477, 6.134], [7.801, 4.419, 10.088], [7.024, 2.094, 9.458], [7.037, 1.801, 5.878], [3.736, 7.984, 8.913], [3.861, 8.318, 10.5], [10.226, 10.244, 9.628], [4.227, 7.091, 6.507], [0.634, 2.072, 6.686], [2.06, 8.692, 6.988], [1.972, 8.758, 13.726], [6.372, 3.352, 12.26], [5.494, 5.542, 10.974], [8.546, 9.536, 15.208], [0.51, 2.624, 11.392], [3.84, 4.36, 12.67], [10.15, 5.696, 7.118], [2.996, 4.642, 14.083], [1.544, 3.213, 7.424], [5.978, 0.838, 9.265], [6.539, 0.26, 5.501], [0.088, 8.867, 8.82], [5.784, 6.479, 8.483], [7.687, 3.846, 7.632], [4.573, 2.698, 7.744], [2.856, 7.528, 13.23], [6.136, 6.715, 10.073], [0.469, 8.68, 7.238], [9.09, 5.178, 5.993], [9.829, 2.792, 14.911], [5.279, 3.87, 8.658], [5.49, 8.097, 10.682], [10.352, 9.984, 6.462], [3.103, 1.85, 10.944], [8.555, 8.141, 14.329], [9.738, 0.863, 8.593], [5.46, 4.626, 12.368], [5.798, 6.813, 6.876], [8.841, 5.726, 10.086], [4.536, 1.378, 8.699], [9.944, 0.983, 6.992], [3.575, 8.362, 7.324], [7.741, 6.944, 10.234], [6.461, 5.6, 6.047], [1.193, 0.945, 14.353], [6.073, 9.755, 6.717], [4.398, 0.563, 12.981], [9.519, 5.755, 8.611], [6.605, 8.215, 6.565], [3.15, 3.108, 7.083], [6.627, 10.364, 8.133], [1.504, 2.949, 9.011], [10.481, 7.232, 6.721], [4.497, 1.229, 21.83], [0.218, 8.226, 18.537], [0.994, 7.95, 23.219], [0.992, 9.204, 21.636], [7.636, 2.234, 19.198], [6.243, 5.366, 22.119], [7.016, 1.716, 16.298], [0.997, 6.479, 21.832], [6.243, 3.991, 23.589], [7.99, 9.206, 21.636], [9.744, 5.368, 22.119], [4.496, 2.699, 23.221], [2.202, 6.067, 13.623], [2.922, 1.512, 17.582], [8.081, 4.185, 19.381], [0.741, 1.545, 19.15], [7.994, 6.482, 21.829], [9.862, 0.744, 16.67], [5.844, 7.99, 19.106], [0.997, 3.953, 21.639], [5.121, 2.692, 18.37], [7.482, 4.76, 17.54], [1.088, 6.679, 19.398], [1.176, 9.868, 19.325], [6.22, 1.043, 18.118], [2.746, 1.551, 23.647], [2.744, 3.992, 23.598], [4.55, -0.085, 17.934], [7.788, 8.931, 19.49], [9.739, 1.553, 23.646], [2.746, 6.803, 23.647], [1.024, 5.331, 18.011], [8.445, 0.916, 13.187], [6.384, 6.461, 17.842], [1.498, 2.578, 16.506], [6.244, 9.243, 23.594], [7.994, 1.234, 21.821], [4.494, 6.481, 21.828], [2.894, 0.164, 20.052], [9.742, 0.116, 22.12], [4.373, 4.267, 19.415], [6.243, 6.8, 23.646], [9.744, 6.802, 23.645], [4.5, 9.206, 21.634], [4.491, 3.954, 21.638], [2.744, 0.117, 22.119], [2.607, 8.112, 19.467], [9.904, 5.26, 20.046], [0.993, 1.229, 21.836], [4.328, 9.211, 19.528], [4.496, 7.95, 23.219], [9.62, 10.264, 19.926], [2.744, 9.244, 23.588], [7.994, 2.7, 23.215], [8.534, 1.074, 15.175], [3.852, 4.776, 15.354], [7.994, 3.958, 21.633], [6.249, 1.55, 23.644], [7.993, 7.951, 23.22], [9.742, 3.994, 23.59], [6.246, 0.114, 22.118], [2.784, 3.051, 18.944], [6.168, 10.394, 20.006], [0.967, 3.673, 19.35], [9.35, 1.294, 18.447], [8.15, 7.219, 18.636], [0.994, 2.702, 23.223], [9.703, 3.352, 18.342], [2.745, 5.364, 22.124], [9.739, 9.244, 23.592], [2.59, 5.288, 20.066], [4.658, 5.445, 17.935], [3.412, 9.805, 10.82], [6.296, 5.089, 19.969], [3.31, 0.009, 14.699], [8.417, 2.612, 11.756], [9.727, 4.927, 16.314], [9.23, 7.016, 15.242], [1.894, 10.232, 17.48], [1.201, 4.705, 11.869], [0.181, 10.221, 12.67], [6.964, 7.972, 13.789], [0.277, 8.944, 16.15], [7.452, 9.546, 12.034], [6.013, 6.944, 15.95], [5.408, 3.537, 16.178], [7.837, 10.242, 18.031], [4.014, 1.684, 16.017]]}, "run_times": ["melt and quench of 2 cells with the learned potential PET-MAD, 64 runs (160 atoms): 1,913 to 5,039 s each on 4 vCPUs (AMD EPYC, Intel Xeon).", "r²SCAN relaxation, 128 runs (160 atoms): 140 to 830 s each on 16 vCPUs (AMD EPYC, Intel Xeon).", "HSE06 single point, 4 runs (160 atoms): 437 to 638 s each on 16 vCPUs (AMD EPYC)."]}